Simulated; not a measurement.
{"material": "amorphous SiO₂/largely crystalline HfO₂ with an oxide layer of 50% Ge and 50% Ti", "family": "dipole layers between amorphous silica and largely crystalline hafnia", "design": {"dopant": "Ge", "codopant": "Ti", "share": 50}, "added_cations_1e14_per_cm2": {"Ge": 3.63, "Ti": 3.63}, "method": "Learned potentials made this structure. NEP89 quenched the two films, and PET-MAD relaxed them, and then, with every mass set to 25 u, melted the middle of the stack at 5000 K, held it at 3200 K for 4.5 ps, cooled it to 1400 K in 9 ps and then to 100 K, and relaxed it. r²SCAN at 500 eV (PAW, Γ point, dipole correction) then relaxed it for up to 12 steps, towards 0.12 eV/Å. Atoms tagged 0 stayed where the potentials put them, and those tagged 2 moved as one body. The undoped stacks' and crystalline oxides' values were calculated beforehand in the DFT code, with the same PAW files. A threshold shift is the vacuum step of a blank, which is the same stack with a layer of HfO₂, less this stack's.", "check_against_measurements": "This method missed its check: for six elements, differences between mean shifts were 0.32 V off, where 0.25 was allowed and predicting no change gives 0.44. That supports a large change's direction, and not its size. The other quantities are unchecked. No measured shift was compared for Ge. Measured with Ti alone, in other stacks: about +0.25 V for 1 nm of its oxide (Maeng et al., Applied Physics Letters 96, 082905, 2010).", "limits": "There is no silicon channel, gate metal or fixed charge, and the layer was put at the interface by hand. The potentials have no explicit long-range electrostatics. PET-MAD's energies favour large dipoles more than r²SCAN's do, so it probably exaggerates differences between layers. The slab's free faces can set its gap. The melt's height is fixed by an assumed volume for each oxide, which the added thickness mostly repeats.", "note": "This is one small glass. Its step scatters from glass to glass by 0.6 to 1.2 V, depending on the layer, so only the mean of many is a prediction. A state's shares are as the DFT code divides it among the atoms, and another division would give other shares.", "zero_of_the_shifts": "The blank only adds HfO₂ to HfO₂, which should shift nothing, yet its vacuum step lies 0.26 ± 0.05 V from that of the stack with no layer, for an unknown cause. So the zero of these shifts is unsure by about that much, and those from the blank were mostly more negative than the measured ones. This layer's mean shift is negative from the blank and positive from the stack with no layer, so the calculation doesn't show which way it moves a threshold.", "threshold_shift_of_all_cells_V": {"mean": -0.12, "standard_error": 0.07, "cells": 124, "mean_from_the_stack_with_no_layer": 0.134}, "r2SCAN": {"vacuum_step_hafnia_less_silica_eV": -1.501, "slab_gap_eV": 3.179, "highest_filled_state_shares": {"Si": 0.0, "O": 0.95, "Hf": 0.05, "Ge": 0.0, "Ti": 0.0}, "lowest_empty_state_shares": {"Si": 0.0, "O": 0.18, "Hf": 0.03, "Ge": 0.0, "Ti": 0.78}, "threshold_shift_V": -0.043, "largest_force_left_eV_per_angstrom": 0.104, "dopants": {"Ge": {"effective_coordination_number": 4.4, "oxygen_bond_angstrom": 1.788, "share_of_its_oxygens_on_Si": 0.36, "share_of_its_oxygens_on_Hf": 0.29}, "Ti": {"effective_coordination_number": 4.75, "oxygen_bond_angstrom": 1.897, "share_of_its_oxygens_on_Si": 0.16, "share_of_its_oxygens_on_Hf": 0.74}}, "Si_O_Si_bridges": 43, "oxygens_on_one_Si": 10, "O_O_bonds": 0}, "structure_from_the_learned_potentials": {"cell_angstrom": [10.5, 10.5, 29.0], "elements": "Si O Si Si Si O O O O Si O O Si O O O O O Si O O Si O O Si Si O Si O Si O O O O Si O O Si O Si O O O Si Si O Si Si Si O Si O O O Si O O O O O O O O Si O O O O O Si O O Hf O Hf O O O O O O Hf O O O Hf Hf O Hf O O Hf Hf Hf O O Hf O Hf O O Hf Hf Hf O Hf O O O Hf O O Hf Hf Hf O O O O O O Hf O O Hf O O O O O O O O O O Hf O O Hf Hf O O O O O O O Ge O Ti O O Ti O O O Ti O Ti Ge O Ge Ge O O O O O", "tags": "000010011100010000011100110110011101101110000110110000111001101111001000221212122212212122222111211121122122221122122121122111222221111112111111111111111111111111111111", "positions_angstrom": [[8.664, 9.329, 6.285], [10.185, 8.838, 6.224], [7.684, 6.596, 6.138], [7.259, 2.282, 8.564], [7.87, 8.743, 11.691], [2.057, 10.131, 6.206], [5.978, 1.662, 7.77], [2.551, 5.347, 11.353], [4.815, 8.222, 14.126], [2.779, 2.317, 9.199], [9.453, 3.037, 5.291], [3.985, 9.291, 7.682], [4.941, 5.082, 6.311], [7.024, 1.61, 12.613], [10.035, 4.465, 7.54], [1.264, 8.725, 8.27], [8.048, 9.364, 7.805], [1.68, 3.224, 8.338], [7.469, 8.053, 8.605], [0.326, 6.048, 17.293], [3.263, 7.55, 9.388], [9.685, 9.471, 16.131], [6.226, 5.941, 5.795], [8.746, 0.332, 5.675], [5.22, 4.371, 9.259], [4.068, 5.803, 11.74], [8.416, 2.32, 7.449], [8.145, 1.276, 11.441], [4.095, 3.218, 9.415], [5.539, 1.998, 6.225], [4.389, 0.881, 5.954], [0.159, 4.925, 12.396], [0.893, 7.187, 10.641], [7.613, 1.427, 9.904], [3.386, 0.126, 6.996], [2.51, 1.611, 10.676], [0.353, 4.806, 9.933], [2.026, 5.938, 6.159], [9.388, 2.34, 11.58], [4.8, 8.918, 11.809], [6.717, 3.734, 9.107], [6.88, 1.986, 5.302], [7.811, 8.13, 5.537], [4.512, 8.522, 8.983], [0.859, 4.606, 8.454], [8.588, 10.214, 11.647], [2.377, 0.239, 11.569], [1.22, 8.806, 6.648], [0.979, 5.624, 11.158], [5.108, 5.282, 10.597], [9.922, 4.499, 5.912], [8.8, 5.603, 5.516], [1.813, 5.718, 7.76], [5.887, 7.891, 8.464], [8.683, 7.251, 14.344], [4.288, 5.128, 13.19], [4.796, 9.46, 10.258], [4.932, 5.23, 7.915], [3.539, 5.602, 5.693], [1.932, 9.537, 10.609], [1.33, 0.501, 12.753], [0.9, 5.006, 5.395], [3.729, 10.056, 12.47], [1.794, 8.203, 9.71], [7.902, 8.111, 10.175], [8.518, 7.686, 12.76], [4.967, 3.49, 6.001], [1.839, 7.519, 5.906], [1.709, 4.854, 15.481], [8.409, 1.913, 5.878], [7.998, 6.759, 7.753], [3.024, 1.074, 8.239], [6.293, 5.503, 22.183], [7.404, 3.754, 21.892], [4.712, 0.4, 19.466], [10.126, 0.251, 21.695], [6.011, 5.586, 20.084], [7.735, 2.004, 23.706], [10.372, 2.605, 14.18], [4.926, 2.001, 23.658], [10.125, 3.746, 21.69], [3.628, 0.251, 23.281], [0.751, 8.986, 20.005], [2.156, 0.25, 21.889], [7.406, 0.256, 21.893], [2.471, 9.363, 17.5], [1.041, 2.001, 22.172], [1.619, 0.513, 18.391], [1.043, 9.001, 22.174], [2.484, 9.002, 23.704], [2.484, 2.003, 23.698], [8.881, 3.751, 23.279], [1.043, 5.5, 22.173], [7.7, 1.92, 18.633], [6.191, 3.144, 17.876], [8.191, 9.485, 16.725], [6.294, 9.005, 22.181], [8.776, 7.616, 18.918], [0.17, 7.279, 19.044], [4.213, 7.412, 11.811], [4.877, 0.254, 21.698], [4.797, 7.229, 19.517], [2.438, 5.447, 17.438], [8.88, 0.253, 23.281], [7.737, 5.502, 23.709], [5.283, 1.775, 16.515], [10.178, 2.002, 23.651], [4.927, 5.502, 23.657], [2.155, 7.251, 21.89], [6.29, 2.004, 22.182], [2.752, 2.387, 14.092], [0.259, 9.085, 17.352], [3.629, 7.25, 23.283], [3.626, 3.751, 23.281], [10.398, 0.235, 19.454], [10.124, 7.25, 21.691], [4.927, 9.0, 23.654], [6.059, 8.962, 20.041], [2.484, 5.501, 23.703], [8.39, 0.039, 19.417], [6.21, 0.472, 17.996], [8.883, 7.251, 23.282], [7.737, 9.007, 23.708], [5.915, 7.525, 17.833], [5.075, 3.804, 19.527], [3.836, 5.358, 18.934], [4.876, 7.251, 21.698], [10.179, 5.499, 23.648], [4.876, 3.751, 21.699], [2.156, 3.753, 21.886], [10.179, 8.996, 23.65], [0.587, 2.04, 20.103], [2.267, 7.349, 18.131], [3.695, 9.164, 19.204], [3.73, 2.24, 19.422], [5.382, 7.25, 15.794], [9.463, 1.439, 17.708], [7.405, 7.254, 21.898], [7.43, 8.941, 18.463], [3.624, 4.066, 14.724], [2.263, 10.206, 15.307], [7.256, 7.048, 15.091], [1.16, 2.062, 16.279], [5.541, 3.112, 14.781], [5.247, 0.427, 15.034], [7.79, 1.937, 15.547], [1.526, 3.768, 18.317], [9.695, 2.063, 16.004], [9.69, 8.356, 14.975], [4.008, 9.727, 14.696], [4.093, 5.733, 16.065], [8.063, 3.985, 13.447], [2.307, 2.144, 17.725], [4.038, 8.722, 16.361], [10.07, 0.369, 15.34], [0.617, 5.533, 20.015], [10.479, 3.762, 19.698], [3.785, 0.695, 17.432], [1.429, 1.216, 14.444], [10.454, 5.113, 15.836], [9.591, 5.9, 14.56], [9.665, 3.534, 12.841], [7.099, 2.637, 14.058], [6.245, 1.989, 20.129], [3.667, 3.132, 16.681], [6.355, 9.024, 12.195], [9.505, 3.797, 16.435], [8.795, 3.517, 19.298]]}, "structure_after_r2SCAN": {"cell_angstrom": [10.5, 10.5, 29.0], "elements": "Si O Si Si Si O O O O Si O O Si O O O O O Si O O Si O O Si Si O Si O Si O O O O Si O O Si O Si O O O Si Si O Si Si Si O Si O O O Si O O O O O O O O Si O O O O O Si O O Hf O Hf O O O O O O Hf O O O Hf Hf O Hf O O Hf Hf Hf O O Hf O Hf O O Hf Hf Hf O Hf O O O Hf O O Hf Hf Hf O O O O O O Hf O O Hf O O O O O O O O O O Hf O O Hf Hf O O O O O O O Ge O Ti O O Ti O O O Ti O Ti Ge O Ge Ge O O O O O", "tags": "000010011100010000011100110110011101101110000110110000111001101111001000221212122212212122222111211121122122221122122121122111222221111112111111111111111111111111111111", "positions_angstrom": [[8.664, 9.329, 6.285], [10.185, 8.838, 6.224], [7.684, 6.596, 6.138], [7.259, 2.282, 8.564], [8.002, 8.985, 11.567], [2.057, 10.131, 6.206], [5.978, 1.662, 7.77], [2.661, 5.519, 11.332], [4.95, 8.73, 13.847], [2.813, 2.359, 9.153], [9.453, 3.037, 5.291], [3.985, 9.291, 7.682], [4.941, 5.082, 6.311], [7.245, 1.828, 12.617], [10.035, 4.465, 7.54], [1.264, 8.725, 8.27], [8.048, 9.364, 7.805], [1.68, 3.224, 8.338], [7.469, 8.053, 8.605], [0.518, 6.659, 17.104], [3.258, 7.576, 9.406], [9.88, 9.976, 15.932], [6.226, 5.941, 5.795], [8.746, 0.332, 5.675], [5.259, 4.391, 9.24], [4.193, 5.993, 11.634], [8.416, 2.32, 7.449], [8.298, 1.459, 11.402], [4.134, 3.245, 9.399], [5.539, 1.998, 6.225], [4.389, 0.881, 5.954], [0.262, 5.204, 12.372], [0.906, 7.319, 10.629], [7.652, 1.492, 9.911], [3.386, 0.126, 6.996], [2.5, 1.738, 10.632], [0.451, 4.882, 9.949], [2.026, 5.938, 6.159], [9.517, 2.566, 11.455], [4.919, 9.094, 11.85], [6.746, 3.75, 9.082], [6.88, 1.986, 5.302], [7.811, 8.13, 5.537], [4.512, 8.522, 8.983], [0.859, 4.606, 8.454], [8.797, 10.414, 11.556], [2.422, 0.382, 11.514], [1.22, 8.806, 6.648], [1.091, 5.783, 11.11], [5.194, 5.378, 10.52], [9.922, 4.499, 5.912], [8.8, 5.603, 5.516], [1.813, 5.718, 7.76], [5.887, 7.891, 8.464], [8.85, 7.711, 14.22], [4.535, 5.421, 13.088], [4.809, 9.507, 10.226], [4.932, 5.23, 7.915], [3.539, 5.602, 5.693], [1.96, 9.649, 10.601], [1.422, 0.723, 12.724], [0.9, 5.006, 5.395], [3.812, 10.326, 12.359], [1.824, 8.306, 9.714], [7.973, 8.202, 10.134], [8.673, 7.969, 12.629], [4.967, 3.49, 6.001], [1.839, 7.519, 5.906], [1.89, 5.412, 15.296], [8.409, 1.913, 5.878], [7.998, 6.759, 7.753], [3.024, 1.074, 8.239], [6.536, 6.233, 21.934], [7.648, 4.483, 21.644], [4.935, 1.028, 19.267], [10.369, 0.98, 21.446], [6.235, 6.28, 19.832], [7.978, 2.734, 23.458], [10.51, 3.008, 14.035], [5.169, 2.73, 23.41], [10.368, 4.476, 21.442], [3.872, 0.98, 23.033], [0.955, 9.682, 19.77], [2.4, 0.979, 21.641], [7.649, 0.985, 21.644], [2.664, 9.982, 17.299], [1.284, 2.73, 21.923], [1.819, 1.118, 18.208], [1.286, 9.73, 21.926], [2.728, 9.731, 23.455], [2.727, 2.733, 23.449], [9.124, 4.48, 23.031], [1.286, 6.229, 21.924], [7.917, 2.592, 18.357], [6.391, 3.789, 17.613], [8.388, 10.084, 16.508], [6.537, 9.734, 21.932], [8.964, 8.266, 18.721], [0.362, 7.968, 18.834], [4.341, 7.584, 11.75], [5.12, 0.983, 21.45], [4.977, 7.893, 19.287], [2.639, 6.101, 17.244], [9.123, 0.982, 23.033], [7.98, 6.231, 23.46], [5.479, 2.324, 16.339], [10.422, 2.731, 23.402], [5.17, 6.232, 23.408], [2.398, 7.98, 21.642], [6.534, 2.733, 21.933], [2.889, 2.84, 13.864], [0.471, 9.612, 17.135], [3.872, 7.979, 23.034], [3.87, 4.48, 23.033], [10.58, 0.936, 19.268], [10.367, 7.979, 21.442], [5.17, 9.73, 23.405], [6.257, 9.673, 19.808], [2.727, 6.23, 23.454], [8.583, 0.687, 19.2], [6.425, 1.106, 17.794], [9.126, 7.98, 23.034], [7.98, 9.736, 23.459], [6.087, 8.19, 17.607], [5.323, 4.477, 19.278], [4.053, 6.014, 18.71], [5.119, 7.981, 21.449], [10.422, 6.228, 23.399], [5.119, 4.48, 21.45], [2.399, 4.482, 21.637], [10.422, 9.726, 23.402], [0.843, 2.751, 19.855], [2.482, 7.99, 17.945], [3.9, 9.803, 19.013], [3.985, 2.893, 19.201], [5.538, 7.792, 15.594], [9.724, 2.03, 17.548], [7.648, 7.984, 21.649], [7.633, 9.591, 18.251], [3.72, 4.504, 14.588], [2.458, 10.755, 15.204], [7.414, 7.595, 14.963], [1.38, 2.625, 16.099], [5.702, 3.544, 14.61], [5.405, 0.942, 14.86], [7.98, 2.453, 15.479], [1.748, 4.416, 18.086], [9.923, 2.592, 15.837], [9.859, 8.849, 14.789], [4.157, 10.272, 14.497], [4.272, 6.281, 15.864], [8.169, 4.332, 13.241], [2.504, 2.747, 17.565], [4.216, 9.262, 16.124], [10.292, 0.878, 15.198], [0.864, 6.22, 19.775], [10.7, 4.456, 19.449], [3.98, 1.268, 17.266], [1.57, 1.684, 14.275], [10.65, 5.651, 15.699], [9.713, 6.358, 14.448], [9.748, 3.822, 12.666], [7.247, 3.006, 13.937], [6.514, 2.705, 19.879], [3.875, 3.667, 16.499], [6.506, 9.347, 12.039], [9.728, 4.319, 16.279], [9.014, 4.17, 19.063]]}, "run_times": ["melt and quench of 2 cells with the learned potential PET-MAD, 64 runs (168 atoms): 2,103 to 5,665 s each on 4 vCPUs (AMD EPYC, Intel Xeon).", "r²SCAN relaxation, 126 runs (168 atoms): 106 to 608 s each on 16 vCPUs (AMD EPYC, Intel Xeon).", "HSE06 single point, 4 runs (168 atoms): 455 to 755 s each on 16 vCPUs (AMD EPYC)."]}